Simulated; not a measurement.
{"formula": "Ag2SO4", "space_group": "Fddd", "property": "point defect", "of": {"defect": "interstitial O"}, "method": {"name": "r²SCAN supercell at one k-point, searched from several starting structures in PBEsol, corrected for its size, and set against HSE06's band edges", "program": "VASP 6.6.1, with our DFT code for the band edges and the permittivity, and pydefect 0.10.1 for the correction", "known_error": "This sort of defect wasn't checked systematically, but donors' levels deeper than 0.1 eV were 0.4 eV from measured ones on average, and anion vacancies' 0.6 eV; formation energies were 0.5 eV off for Schottky and Frenkel pairs, nearly all in halides, and a like calculation of neutral oxygen vacancies was 0.8 eV off."}, "notes": ["Charges from +2 to −2 were calculated, in a supercell of 56 atoms whose images lie 10.0 Å apart. There, at one mean-value k-point, away from Γ, VASP relaxed 15 defect structures with PBEsol, and then, with r²SCAN, the best at each charge that the defect held. A relaxation stops, often at its first step in the second functional, once it is predicted to gain under 4 meV more in the first or 8 meV in the second, and that gain is counted. One that runs out of steps may have up to 50 meV left. The size correction (after Kumagai and Oba) uses a static permittivity of 6.1 to 15.6 by axis.", "Each charge's spin was chosen at a k-point that splits degenerate levels, and in PBEsol unless another came close there, so a higher one may be the true one. Only its likeliest places were calculated, so a lower one may have been missed. Only the nearest neighbours are listed, so longer bonds may be left out.", "The remaining notes are on the crystal's structure and ground state.", "r²SCAN puts Cu's and Ag's filled d levels too high, so such a compound's gap is typically 0.8 to 1.5 eV too narrow, and can close."], "caution": "Some of these results are doubtful; see the notes after them.", "structure": {"origin_choice": 2, "cell": {"a": 5.573, "b": 10.963, "c": 12.541}, "sites": [["Ag", "16f", 0.125, 0.4263, 0.125], ["S", "8a", 0.125, 0.125, 0.125], ["O", "32h", 0.0267, 0.2955, 0.4436]], "relaxed_in": "r²SCAN", "starting_structure": "a measured one from the Crystallography Open Database"}, "values": {"stable_charges": null, "transition_levels": null, "formation_energy_with_fermi_level_at_valence_band_top_eV": null, "formation_energy_with_fermi_level_in_mid_gap_eV": null}, "ground_state": {"method": "r²SCAN", "program": "our DFT code", "energy_above_hull_meV_per_atom": 0, "magnetic_order": "none"}, "notes_on_the_results": {"notes": ["The band edges are HSE06's, by our DFT code, 3.0 eV apart. Aligned by the mean electrostatic potential, HSE06's valence-band top lies 0.88 eV below r²SCAN's, and its conduction-band bottom 0.49 eV above r²SCAN's, whose gap is 1.64 eV with the supercell's settings. Unless it is said below, a deep level stays put while those edges move, so its depth changes by that edge's shift.", "The defect's levels aren't settled, since at a charge of 0 and −2 the whole cell rearranged. Started from the same rearrangement, the perfect supercell gains nothing that matters in PBEsol, so the rearrangement is the defect's own, and reaches too far for this cell.", "The study goes on without counting those runs of the defect, so none of the numbers below is settled. That leaves no calculated state at a charge of −2, though one there may be stable. It may lie far lower, so any formation energy below may be far too high, and any charge beyond those that were calculated is a guess. As the Fermi level rises through the gap, the defect's charge goes from +1 to 0. (+1/0) lies 0.84 eV above the valence-band top and 2.17 eV below the conduction-band bottom.", "At a charge of 0, it has 1 O at 1.48 Å and 1 S at 1.59 Å, and one O atom has moved 0.8 Å away from it. At a charge of +1, with one unpaired electron and 67% of the atoms' spin on two Ag and one O, it has 1 O at 1.45 Å.", "Formation energy, not settled: 3.10 eV with the Fermi level in mid-gap (2.26 eV at the valence-band top and 3.10 eV at the conduction-band bottom), under the conditions of growth that favour the defect most, with a chemical potential, counted from the element at 0 K, of −1.10 eV for O, in equilibrium with O₂ gas at 1000 K and 1 bar. Under the conditions that favour it least, it costs 0.21 eV more.", "At a charge of +1 the defect can capture an electron from the conduction-band bottom, which frees 2.17 eV. Its luminescence isn't settled, since its levels aren't, so these numbers are only for information. The atoms then move, by 10.0 amu^½ Å in mass-weighted distance, and give 0.99 eV to phonons, so the emission peaks at 1.18 eV. Of that relaxation, 0.38 eV is the correction for the cell's size, mostly for the ions' polarisation beyond it. The motion and its forces are only those within the cell. By the forces that set off that motion, the phonons' mean energy is 44 meV, and so the Huang–Rhys factor is 22. That makes the band 0.49 eV wide at half its height in the cold, and 0.59 eV at 300 K. The two states' parabolas cross 0.35 eV up, which is the classical barrier to capture without light. Any error in HSE06's gap passes into these energies.", "At a charge of +2, 0 and −2 at least one starting structure didn't settle, or rearranged the whole cell, and is left out.", "These further numbers aren't settled. States at a charge of 0 and −2 aren't counted, since the whole cell rearranged. If they are counted, then by r²SCAN's own states, at +2, +1, 0 and −2, (+1/0) lies 0.73 eV above the valence-band top, and (0/−2) lies 1.17 eV below the conduction-band bottom. The formation energy in mid-gap is then 3.00 eV, under the conditions of growth that favour the defect most.", "The remaining notes are on the crystal's structure and ground state.", "Its cell's b ends 7% longer than in the measured structure from which it began, which is beyond the usual error."]}, "run_times": {"this_property": ["Our DFT code, r²SCAN single point (14 atoms, 4×4×4 k-mesh): 10 s on 4 vCPUs (AMD EPYC).", "Our DFT code, HSE06 single point with band energies (14 atoms, 4×4×4 k-mesh, bands at 1 k-point): 40 s on 16 vCPUs (AMD EPYC).", "Our DFT code, r²SCAN single point with band energies (14 atoms, 162 k-points, bands at 4 k-points): 15 s on 4 vCPUs (AMD EPYC).", "Our DFT code, r²SCAN DFPT Γ-point phonons, permittivity and Born charges with their ground state (14 atoms, 96 k-points, further k-points of its own for the field's response): 38 s on 16 vCPUs (AMD EPYC).", "pydefect, finite-size charge corrections, 14 runs: 2 to 3 s each on 4 vCPUs, summing to 29 s.", "Its runs, timed or not, include those on the perfect crystal, and any on an element, but not those behind its hull of competing phases."]}}